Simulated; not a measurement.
{"formula": "Na2CeGeTe4", "space_group": "P2/m", "property": "relaxed structure and formation energy", "method": {"name": "r²SCAN+rVV10", "program": "dft", "known_error": "On compounds with a large volume per atom in our tests, it missed measured formation enthalpies by 0.06 eV per atom and volumes by 1.7% on average. Its competing phases and elements may have used any of our builds. Put on one zero, their energies agreed within 0.13 meV per atom in nine of ten, but about one magnetic run in fifty ended in another state."}, "notes": ["A learned potential took the relaxation's first steps, and DFT finished it. No distortion of lower symmetry was looked for, except any that an order of spins or orbitals brings, so the crystal may be unstable against one.", "The values with spin–orbit coupling rest on a further run, with no atom moved. All the others leave it out.", "The hull is built from a list of measured and predicted phases of these elements, in the same method. Most of those were relaxed by a learned potential and then loosely by DFT, which in a few left the potential's cell as it was.", "A label such as Na1 counts that element's sites, in the structure's order.", "The formation energy is relative to bcc Na, fcc Ce, diamond Ge and trigonal Te.", "Our list of phases has no other structure of this formula, so none was compared.", "r²SCAN leaves the 4f electron of trivalent Ce at the Fermi level, which can make an insulator a metal. A partly filled 4f shell has several states in r²SCAN, and a calculation can end in one that is up to 0.1 eV per atom above the lowest."], "caution": "Some of these results are doubtful; see the notes after them.", "values": {"formation_energy_eV_per_atom": -0.957, "energy_above_hull_meV_per_atom": 83, "cohesive_energy_eV_per_atom": 3.54, "band_gap_eV": 0.36, "gap_is_direct": false, "least_direct_gap_eV": 0.39, "density_g_per_cm3": 5.19, "volume_Å3_per_atom": 30.74, "magnetic_order": "none", "formation_energy_with_spin_orbit_eV_per_atom": -0.958, "band_gap_with_spin_orbit_eV": 0.26, "least_direct_gap_with_spin_orbit_eV": 0.26, "dimensions_of_bonding": 3, "is_polar": false, "nearest_neighbours_Å": {"Ge–Te": 3.0, "Ce–Te": 3.04, "Na–Te": 3.19}, "neighbours": {"Na1": "6 Te (2 at 3.24 and 4 at 3.26 Å) [NaTe₆ octahedron, angles 85 to 95°]", "Na2": "6 Te (4 at 3.19 and 2 at 3.21 Å) [NaTe₆ octahedron, angles 86 to 94°]", "Ce": "6 Te (2 at 3.04 and 4 at 3.09 Å) [CeTe₆ octahedron, angles 86 to 94°]", "Ge": "6 Te (2 at 3.00 and 4 at 3.03 Å) [GeTe₆ octahedron, angles 86 to 94°]", "Te1": "1 Ge at 3.00 Å, 2 Ce at 3.09 Å and 3 Na (2 at 3.19 and 1 at 3.24 Å)", "Te2": "2 Ge at 3.03 Å, 1 Ce at 3.04 Å and 3 Na (1 at 3.21 and 2 at 3.26 Å)"}, "lowest_mixture_of_other_formulas": [{"formula": "Na4Ge2Te5", "space_group": "P-1", "share_of_atoms": 0.458, "formation_energy_eV_per_atom": -0.702, "structure_is_from": "the Materials Project"}, {"formula": "NaCeTe2", "space_group": "Fd-3m", "share_of_atoms": 0.333, "formation_energy_eV_per_atom": -1.569, "structure_is_by_analogy": true}, {"formula": "CeTe3", "space_group": "Cmcm", "share_of_atoms": 0.167, "formation_energy_eV_per_atom": -1.173, "structure_is_from": "the Materials Project"}, {"formula": "Ge", "share_of_atoms": 0.042}], "energy_above_that_mixture_meV_per_atom": 83}, "structure": {"cell": {"a": 7.656, "b": 4.414, "c": 7.688, "beta": 108.82}, "sites": [["Na", "1a", 0, 0, 0], ["Na", "1e", 0.5, 0.5, 0], ["Ce", "1f", 0, 0.5, 0.5], ["Ge", "1g", 0.5, 0, 0.5], ["Te", "2m", 0.2514, 0, 0.7322], ["Te", "2n", 0.2615, 0.5, 0.2745]], "relaxed_in": "r²SCAN+rVV10", "before_relaxation": {"source": "a calculated one from the Alexandria database", "space_group": "P2/m", "cell": {"a": 7.728, "b": 4.456, "c": 7.78, "beta": 108.68}, "sites": [["Na", "1a", 0, 0, 0], ["Na", "1e", 0.5, 0.5, 0], ["Ce", "1f", 0, 0.5, 0.5], ["Ge", "1g", 0.5, 0, 0.5], ["Te", "2m", 0.2493, 0, 0.729], ["Te", "2n", 0.2619, 0.5, 0.2774]]}}, "notes_on_the_results": {"notes": ["With a gap as narrow as this crystal's, r²SCAN+rVV10 can put the wrong valley lowest, as it does in Ge.", "Through its 6 Te, Na1 shares edges with 6 Na, 4 Ce and 2 Ge, and corners with 6 Ge. Through its 6 Te, Na2 shares edges with 6 Na, 2 Ce and 4 Ge, and corners with 6 Ce. Through its 6 Te, Ce shares edges with 6 Na, 2 Ce and 4 Ge, and corners with 6 Na. Through its 6 Te, Ge shares edges with 6 Na, 4 Ce and 2 Ge, and corners with 6 Na.", "No lower state came from starting with parallel or opposed spins.", "The band gap is indirect, from a point near k = (0.33, 0.17, 0.17) to the zone-boundary point k = (0.5, 0.5, −0.5). The least direct gap lies at the zone-boundary point k = (0, 0.5, 0). Here k is in the reciprocal axes of the conventional cell.", "Spin–orbit coupling changes the gap by at most a third, and on average narrows the direct gaps by under a third of the least one, so the bands are taken not to be inverted by it.", "In r²SCAN+rVV10, a gap as narrow as this crystal's is often half the real one, or less.", "Its Ce comes out tetravalent, with no moment, which is doubtful in a compound without N, O, F or Cl: in our tests Ce was trivalent in all 30 such compounds that had a gap and a measured structure, though most of their formulas ask for that. So the real crystal, if it exists, may have moments on Ce, and then a narrower gap or none, whatever the method's usual error."]}, "run_times": {"relaxation_and_ground_state": ["The learned potential PET-MAD, first guess at the structure, which DFT may not use (8 atoms): 9 s on 4 vCPUs (Intel Xeon).", "r²SCAN+rVV10 single point, 10 runs (8 atoms): from 9 s (80 k-points, light settings) to 49 s (80 k-points, spin-polarised, light settings) on 4 vCPUs (Intel Xeon), summing to 3.5 min.", "r²SCAN+rVV10 single point, 7 runs (16 atoms, spin-polarised, light settings): from 8 s (48 k-points) to 17 s (40 k-points) on 16 vCPUs (Intel Xeon), summing to 81 s.", "r²SCAN+rVV10 relaxation (8 atoms, 80 k-points, 5 steps): 14 s on 16 vCPUs (Intel Xeon).", "r²SCAN+rVV10 single point with band energies (8 atoms, 96 k-points, bands at 134 k-points): 16 s on 16 vCPUs (Intel Xeon).", "r²SCAN+rVV10 single point with band energies (8 atoms, 96 k-points, bands at 27 k-points): 20 s on 4 vCPUs (Intel Xeon).", "r²SCAN+rVV10+SOC single point with band energies, 2 runs (8 atoms, 54 k-points): 11 s (bands at 14 k-points) and 17 s (with a search for the band edges over many further k-points) on 16 vCPUs (Intel Xeon).", "Together these used 53 vCPU-minutes."]}}